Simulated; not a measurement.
{"formula": "C17H14AuClN2", "space_group": "P-1", "property": "electric field gradients and quadrupole couplings", "method": {"name": "r²SCAN+rVV10", "program": "dft", "known_error": "These runs use's own PAW data, which differ from the ground state's."}, "notes": ["The gradients are for atoms at rest. Vzz is the tensor's principal value of largest size. A coupling is the size of eQVzz/h, for the isotope's tabulated quadrupole moment Q (Stone, IAEA, INDC(NDS)-0833, 2021). A site's number counts its element's sites in the structure's order.", "Spin–orbit coupling is left out, which can move the gradients at and beside Au. In our tests it moved some heavy elements' by next to nothing, and Bi's in Bi₂Se₃ by over half.", "Our tests had no ²H, and no ¹⁴N in a molecule. Where water or a CH₃, NH₃ or NH₄ group turns, a measured coupling is an average, and can be far smaller.", "The remaining notes are on the crystal's structure and ground state.", "In a crystal of molecules, the gap in r²SCAN+rVV10 was typically 35 to 45% narrower than by G₀W₀ in our tests."], "caution": "Some of these results are doubtful; see the notes after them.", "values": {"sites": {"N1": {"Vzz_1e21_V_per_m2": -5.11, "asymmetry": 0.1, "isotope": "14N", "quadrupole_coupling_size_MHz": 2.53, "highest_NQR_line_MHz": 1.96}, "N2": {"Vzz_1e21_V_per_m2": -4.24, "asymmetry": 0.16, "isotope": "14N", "quadrupole_coupling_size_MHz": 2.1, "highest_NQR_line_MHz": 1.65}, "H1": {"Vzz_1e21_V_per_m2": 2.86, "asymmetry": 0.11, "isotope": "2H", "quadrupole_coupling_size_MHz": 0.198, "highest_NQR_line_MHz": 0.153}, "H2": {"Vzz_1e21_V_per_m2": 2.67, "asymmetry": 0.04, "isotope": "2H", "quadrupole_coupling_size_MHz": 0.184, "highest_NQR_line_MHz": 0.14}, "H3": {"Vzz_1e21_V_per_m2": 2.76, "asymmetry": 0.05, "isotope": "2H", "quadrupole_coupling_size_MHz": 0.191, "highest_NQR_line_MHz": 0.145}, "H4": {"Vzz_1e21_V_per_m2": 2.67, "asymmetry": 0.1, "isotope": "2H", "quadrupole_coupling_size_MHz": 0.185, "highest_NQR_line_MHz": 0.143}, "H5": {"Vzz_1e21_V_per_m2": 2.67, "asymmetry": 0.04, "isotope": "2H", "quadrupole_coupling_size_MHz": 0.184, "highest_NQR_line_MHz": 0.14}, "H6": {"Vzz_1e21_V_per_m2": 2.69, "asymmetry": 0.09, "isotope": "2H", "quadrupole_coupling_size_MHz": 0.186, "highest_NQR_line_MHz": 0.144}, "H7": {"Vzz_1e21_V_per_m2": 2.79, "asymmetry": 0.06, "isotope": "2H", "quadrupole_coupling_size_MHz": 0.193, "highest_NQR_line_MHz": 0.147}, "H8": {"Vzz_1e21_V_per_m2": 2.69, "asymmetry": 0.03, "isotope": "2H", "quadrupole_coupling_size_MHz": 0.186, "highest_NQR_line_MHz": 0.141}, "H9": {"Vzz_1e21_V_per_m2": 2.57, "asymmetry": 0.07, "isotope": "2H", "quadrupole_coupling_size_MHz": 0.178, "highest_NQR_line_MHz": 0.136}, "H10": {"Vzz_1e21_V_per_m2": 2.7, "asymmetry": 0.08, "isotope": "2H", "quadrupole_coupling_size_MHz": 0.187, "highest_NQR_line_MHz": 0.144}, "H11": {"Vzz_1e21_V_per_m2": 2.76, "asymmetry": 0.07, "isotope": "2H", "quadrupole_coupling_size_MHz": 0.191, "highest_NQR_line_MHz": 0.146}, "H12": {"Vzz_1e21_V_per_m2": 2.58, "asymmetry": 0.07, "isotope": "2H", "quadrupole_coupling_size_MHz": 0.178, "highest_NQR_line_MHz": 0.137}, "H13": {"Vzz_1e21_V_per_m2": 2.66, "asymmetry": 0.07, "isotope": "2H", "quadrupole_coupling_size_MHz": 0.184, "highest_NQR_line_MHz": 0.141}, "H14": {"Vzz_1e21_V_per_m2": 2.79, "asymmetry": 0.06, "isotope": "2H", "quadrupole_coupling_size_MHz": 0.193, "highest_NQR_line_MHz": 0.147}, "Au": {"Vzz_1e21_V_per_m2": -65.6, "asymmetry": 0.04, "Vzz_axis": "towards a neighbouring C", "isotope": "197Au", "quadrupole_coupling_size_MHz": 868, "highest_NQR_line_MHz": 434}, "C1": {"Vzz_1e21_V_per_m2": -2.77, "asymmetry": 0.38}, "C2": {"Vzz_1e21_V_per_m2": 2.67, "asymmetry": 0.73}, "C3": {"Vzz_1e21_V_per_m2": -2.59, "asymmetry": 0.44}, "C4": {"Vzz_1e21_V_per_m2": 2.49, "asymmetry": 0.64}, "C5": {"Vzz_1e21_V_per_m2": 2.69, "asymmetry": 0.77}, "C6": {"Vzz_1e21_V_per_m2": -2.66, "asymmetry": 0.23}, "C7": {"Vzz_1e21_V_per_m2": -3.12, "asymmetry": 0.33}, "C8": {"Vzz_1e21_V_per_m2": 2.75, "asymmetry": 0.39}, "C9": {"Vzz_1e21_V_per_m2": 2.68, "asymmetry": 0.07}, "C10": {"Vzz_1e21_V_per_m2": 2.73, "asymmetry": 0.08}, "C11": {"Vzz_1e21_V_per_m2": 2.67, "asymmetry": 0.86}, "C12": {"Vzz_1e21_V_per_m2": 1.01, "asymmetry": 0.16}, "C13": {"Vzz_1e21_V_per_m2": 3.18, "asymmetry": 0.11}, "C14": {"Vzz_1e21_V_per_m2": 3.81, "asymmetry": 0.2}, "C15": {"Vzz_1e21_V_per_m2": 3.11, "asymmetry": 0.16}, "C16": {"Vzz_1e21_V_per_m2": 2.89, "asymmetry": 0.05}, "C17": {"Vzz_1e21_V_per_m2": 3.09, "asymmetry": 0.13}, "Cl": {"Vzz_1e21_V_per_m2": 14.6, "asymmetry": 0.03, "isotope": "35Cl", "quadrupole_coupling_size_MHz": 28.9, "highest_NQR_line_MHz": 14.4}}}, "structure": {"cell": {"a": 8.433, "b": 8.923, "c": 10.539, "alpha": 85.17, "beta": 66.95, "gamma": 88.27}, "sites": [["N", "2i", 0.0616, 0.3584, 0.2738], ["N", "2i", 0.2148, 0.247, 0.3749], ["H", "2i", 0.0415, 0.8373, 0.7727], ["H", "2i", 0.1163, 0.2197, 0.6517], ["H", "2i", 0.1392, 0.9964, 0.8822], ["H", "2i", 0.1595, 0.018, 0.3565], ["H", "2i", 0.1744, 0.0372, 0.5914], ["H", "2i", 0.2705, 0.6418, 0.6783], ["H", "2i", 0.2793, 0.2361, 0.9287], ["H", "2i", 0.3085, 0.1333, 0.6523], ["H", "2i", 0.3805, 0.3257, 0.4552], ["H", "2i", 0.427, 0.4597, 0.7717], ["H", "2i", 0.3879, 0.1658, 0.0931], ["H", "2i", 0.43, 0.1444, 0.3935], ["H", "2i", 0.4562, 0.0194, 0.8188], ["H", "2i", 0.4642, 0.6112, 0.0652], ["Au", "2i", 0.237, 0.5797, 0.3773], ["C", "2i", 0.0244, 0.5304, 0.7795], ["C", "2i", 0.0357, 0.3011, 0.917], ["C", "2i", 0.0398, 0.2056, 0.2731], ["C", "2i", 0.0564, 0.5932, 0.1362], ["C", "2i", 0.1274, 0.7886, 0.0082], ["C", "2i", 0.1366, 0.1356, 0.3366], ["C", "2i", 0.1685, 0.385, 0.3386], ["C", "2i", 0.2024, 0.547, 0.7477], ["C", "2i", 0.2075, 0.3162, 0.889], ["C", "2i", 0.2066, 0.9118, 0.922], ["C", "2i", 0.219, 0.6813, 0.0602], ["C", "2i", 0.2237, 0.1473, 0.5963], ["C", "2i", 0.2898, 0.4434, 0.8011], ["C", "2i", 0.3254, 0.2177, 0.4519], ["C", "2i", 0.3859, 0.9243, 0.8867], ["C", "2i", 0.3926, 0.6923, 0.0265], ["C", "2i", 0.4749, 0.8183, 0.9369], ["Cl", "2i", 0.3316, 0.8019, 0.4193]], "relaxed_in": "r²SCAN+rVV10", "starting_structure": "a measured one from the Crystallography Open Database"}, "ground_state": {"method": "r²SCAN+rVV10", "program": "dft", "energy_above_hull_meV_per_atom": 262, "magnetic_order": "none"}, "notes_on_the_results": {"notes": ["By Löwdin's projections in the DFT code, Au's d orbitals hold 9.58 electrons, and dxy + dx²−y² − (dxz + dyz)/2 − dz² is +0.34, with z along the axis of Vzz. These counts move charge from anions to cations, so they compare only between sites with like neighbours, and to about 0.03 electron. A positive imbalance makes Vzz more positive, but uneven p orbitals, which aren't counted, often outweigh it.", "The gradient at Au is less sure than the known error says. Those of linear gold(I) were 11 to 38% too small, and those of square-planar gold(III) up to 1.9 mm/s off, most of all where the measured one is near zero.", "Where the asymmetry is near 1, Vzz's sign and axis say little."]}, "run_times": {"this_property": ["r²SCAN+rVV10 single point with electric field gradients (70 atoms, 72 k-points): 2.6 min on 4 vCPUs (Intel Xeon).", "r²SCAN+rVV10 single point (70 atoms, 72 k-points): 71 s on 16 vCPUs (Intel Xeon).", "Together these used 29 vCPU-minutes."]}}